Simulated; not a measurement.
{"title": "GaCH₃(g) → GaCH₃*, on AlN(0001)-2×2 with Al adatoms", "sort": "adsorption of a growth species", "process": "epitaxy on AlN from the vapour, or its doping, pretreatment or contamination", "equation": "GaCH₃(g) → GaCH₃*", "surface": "AlN(0001)-2×2 with Al adatoms: the face that ends in Al, with one adatom over a second-layer atom (the T4 site) and one rest atom in each 2×2 unit. It is clean. In the equation, * marks a group on the surface.", "molecules": ["monomethylgallium"], "series": [{"series": "adsorption of a growth species, as the crystal changes (reaction: GaCH₃(g) → GaCH₃*; face: (0001)-2×2 with metal adatoms; cover: none)", "what_changes": "the crystal", "here": "AlN"}, {"series": "adsorption of a growth species, as the reaction changes (crystal: AlN; face: (0001)-2×2 with metal adatoms; cover: none)", "what_changes": "the reaction", "here": "GaCH₃(g) → GaCH₃*"}, {"series": "adsorption of a growth species, as the face changes (reaction: GaCH₃(g) → GaCH₃*; crystal: AlN; cover: none)", "what_changes": "the face", "here": "(0001)-2×2 with metal adatoms"}], "method": {"slab": "The slab has 8 atomic layers, and was built at the bulk's r²SCAN+rVV10 lattice constants. Its lowest two layers are held, as is the underside's ending of H on three dangling bonds in four and BF₃ on the fourth. The top's reconstruction and cover were chosen, and weren't tested against others. For this record DFT relaxed all but the 45 held atoms of the slab's 120 (Al₅₁B₃N₄₈H₉F₉), in a periodic cell of 10.75 by 10.75 Å at 120° (1.00 nm²) that is 30 Å high.", "dft": "Plane-wave PAW DFT in our DFT code, with a cutoff of 570 eV (around which the plane waves fade out), a 2×2 mesh of k-points shifted from Γ by 0.5 and 0.5 of a step, Gaussian smearing of 0.02 eV and a dipole correction. Each gas is one molecule in a box, at the same cutoff. Structures were converged on r²SCAN+rVV10's own forces, to 0.03 eV/Å unless a doubt says otherwise, by our optimiser, in which a learned potential only chooses the next point. Each energy is then a single point with a search for lower electronic states, magnetic ones included. The values in HSE06-D3(BJ), rev-vdW-DF2, RPBE and ωB97M-V are such single points on r²SCAN+rVV10's structures, and not those methods' own minima or saddles. RPBE has no dispersion term, so can put a state that dispersion binds, as it does a large adsorbed molecule, far too high.", "search": "Where a state's sites or forms were searched, that was done with the potential PET-MAD (PET-MAD-S 1.6, learned from r²SCAN without spin), with D3(BJ) added. DFT relaxed the lowest few, and its lowest is given, passing over any that were seen to have split or swapped atoms. A lower form may exist."}, "known_errors": ["This sort of step hasn't been checked against measurements. Where 17 of our saddles' energies from the gas were set against experiments, mostly for small molecules on silicon and metals, r²SCAN+rVV10 was off by 0.38 eV on average (70% of their mean size), and too low in 16. On the same structures the error was 0.30 eV (55%) in rev-vdW-DF2, 0.28 eV (51%) in RPBE.", "On our structures, mostly of non-metals, VASP's single points repeated 133 of r²SCAN+rVV10's barriers to 0.008 eV on average (1% of their mean size), and 159 reaction energies to 0.012 eV (1%). A finer k-mesh moved such values by under 0.01 eV on average (under 1%), and by 0.17 eV at most.", "Energies are electronic ones, extrapolated to no smearing, with no zero-point, thermal or entropy terms and no spin–orbit coupling. They hold for this slab and coverage, and the slab's size wasn't varied for this case."], "doubts": ["Some of these results are doubtful; see the notes after them."], "values": [{"quantity": "adsorption energy", "definition": "The energy with the molecule in the lowest place that was found, less that of the surface and the molecule apart, so it's negative where it binds. No path from the gas was calculated.", "eV": {"r²SCAN+rVV10": -2.92, "HSE06-D3(BJ)": -3.02, "rev-vdW-DF2": -2.54, "RPBE": -2.08, "ωB97M-V": -2.63}, "agreement": "The slab's 4 methods with dispersion agree on the sign, and span 0.48 eV, or 16% of r²SCAN+rVV10's value. RPBE, without dispersion, has the same sign as r²SCAN+rVV10."}], "states": {"about": "All of these are r²SCAN+rVV10's, unless a key names another method. An atom's number is its place in the cell, and a bonded neighbour is any atom within about 1.3 times the sum of the covalent radii, which at a saddle can be a mere contact. Bader's charges are left out where their basins were doubtful, and on a slab with covalent bonds between like atoms, where their signs can mislead. Löwdin's are on another scale, and are too positive by the electrons that their orbitals miss, as their mean shows. A slab's gap and edges are those of the whole thin slab at its k-points, surface states and underside included, so they aren't the material's own. Those points omit Γ, so they can overstate even the slab's gap, and serve only to compare states. Where a molecule has no bound empty level, its LUMO is a state of its box. The dipole is the whole cell's, and is positive where its positive end is on top.", "each": [{"state": "the surface", "formula": "Al₅₁B₃N₄₈H₉F₉", "forms_relaxed_by_dft": 1, "loewdin_charges_e": {"mean of all atoms": 0.03}, "gap_eV": {"r²SCAN+rVV10": 1.52, "HSE06-D3(BJ)": 1.89}, "band_edges_from_the_vacuum_eV": {"r²SCAN+rVV10": {"highest_filled": -4.49, "lowest_empty": -2.97}, "HSE06-D3(BJ)": {"highest_filled": -4.64, "lowest_empty": -2.75}}, "dipole_e_Å": 0.71}, {"state": "GaCH₃ in the gas", "formula": "GaCH₃", "bonded_neighbours_Å": {"Ga1": "C2 2.02", "C2": "H5 1.10, H3 1.10, H4 1.10, Ga1 2.02"}, "bader_charges_e": {"Ga1": 0.51, "C2": -0.47}, "loewdin_charges_e": {"Ga1": 0.39, "C2": -0.82, "mean of all atoms": 0.03}, "homo_lumo_gap_eV": {"r²SCAN+rVV10": 3.1, "HSE06-D3(BJ)": 3.63}}, {"state": "GaCH₃ on the surface", "formula": "Al₅₁GaB₃CH₁₂N₄₈F₉", "forms_relaxed_by_dft": 6, "bonded_neighbours_Å": {"Ga121": "C122 1.98, Al8 2.46, Al119 2.55, Al6 3.03, Al4 3.04", "C122": "H125 1.09, H123 1.09, H124 1.09, Ga121 1.98"}, "loewdin_charges_e": {"Ga121": 0.13, "C122": -0.72, "mean of all atoms": 0.03}, "gap_eV": {"r²SCAN+rVV10": 1.31, "HSE06-D3(BJ)": 1.68}, "band_edges_from_the_vacuum_eV": {"r²SCAN+rVV10": {"highest_filled": -4.27, "lowest_empty": -2.96}, "HSE06-D3(BJ)": {"highest_filled": -4.42, "lowest_empty": -2.74}}, "dipole_e_Å": 0.76, "positions_Å": "Al4 6.27 1.59 16.13; Al6 3.62 3.12 16.13; Al8 6.26 4.64 16.17; Al119 4.40 1.40 18.02; Ga121 5.66 3.60 18.32; C122 5.73 3.67 20.30; H123 6.53 3.02 20.65; H124 5.96 4.70 20.58; H125 4.80 3.37 20.78"}]}, "notes_on_the_results": {"doubts": ["As DFT relaxed the state “GaCH₃ on the surface”, Al6–Ga121 formed, and Al120–Ga121 parted."]}, "run_times": ["relaxations with the learned potential PET-MAD and D3(BJ) (125 atoms): 105 s on 8 vCPUs (AMD EPYC).", "r²SCAN+rVV10 relaxation in our DFT code, with the learned potential PET-MAD choosing the steps, 7 runs (120 to 125 atoms): 146 to 431 s each on 16 vCPUs (AMD EPYC, Intel Xeon).", "r²SCAN+rVV10 single point in our DFT code, with a search for lower electronic states, 7 runs (120 to 125 atoms): 161 to 339 s each on 16 vCPUs (AMD EPYC, Intel Xeon).", "rev-vdW-DF2 single point in our DFT code, with a search for lower electronic states, 2 runs (120 to 125 atoms): 77 to 322 s each on 16 vCPUs (AMD EPYC).", "RPBE single point in our DFT code, with a search for lower electronic states, 2 runs (120 to 125 atoms): 102 to 108 s each on 16 vCPUs (AMD EPYC 9755, Intel Xeon).", "HSE06-D3(BJ) single point in our DFT code, with a search for lower electronic states, 2 runs (120 to 125 atoms): 1,078 to 1,430 s each on 16 vCPUs (AMD EPYC 9755, Intel Xeon).", "ωB97M-V single point in our DFT code, with a search for lower electronic states, 2 runs (120 to 125 atoms): 4,610 to 5,144 s each on 16 vCPUs (AMD EPYC 9755).", "r²SCAN+rVV10 relaxation of a molecule in our DFT code, with the learned potential PET-MAD choosing the steps (5 atoms): 35 s on 8 vCPUs (AMD EPYC).", "r²SCAN+rVV10 single point of a molecule in our DFT code, with a search for lower electronic states (5 atoms): 47 s on 8 vCPUs (AMD EPYC).", "rev-vdW-DF2 single point of a molecule in our DFT code, with a search for lower electronic states (5 atoms): 20 s on 8 vCPUs (AMD EPYC).", "RPBE single point of a molecule in our DFT code, with a search for lower electronic states (5 atoms): 14 s on 8 vCPUs (AMD EPYC).", "HSE06-D3(BJ) single point of a molecule in our DFT code, with a search for lower electronic states (5 atoms): 26 s on 8 vCPUs (AMD EPYC).", "ωB97M-V single point of a molecule in our DFT code, with a search for lower electronic states (5 atoms): 63 s on 8 vCPUs (AMD EPYC)."]}